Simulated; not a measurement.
{"formula": "BeZnGe2As4", "space_group": "I-4", "property": "point defect", "of": {"defect": "Li on Zn's site"}, "method": {"name": "r²SCAN supercell at one k-point, searched from several starting structures in PBEsol, corrected for its size, and set against HSE06's band edges", "program": "VASP 6.6.1, with our DFT code for the band edges and the permittivity, and pydefect 0.10.1 for the correction", "known_error": "Twenty-four acceptors' levels were 0.26 eV from measured ones on average, and mostly too deep; formation energies were 0.5 eV off for Schottky and Frenkel pairs, nearly all in halides, and a like calculation of neutral oxygen vacancies was 0.8 eV off."}, "notes": ["Charges from +1 to −1 were calculated, in a supercell of 48 atoms whose images lie 10.3 Å apart. There, at one mean-value k-point, away from Γ, VASP relaxed eight defect structures with PBEsol, and then, with r²SCAN, the best at each charge that the defect held. A relaxation stops, often at its first step in the second functional, once it is predicted to gain under 4 meV more in the first or 8 meV in the second, and that gain is counted. One that runs out of steps may have up to 50 meV left. The size correction (after Kumagai and Oba) uses a static permittivity of 13.4 to 13.7 by axis.", "Only the nearest neighbours are listed, so longer bonds may be left out."], "values": {"host_band_gap_eV": 1.3, "stable_charges": [0, -1], "transition_levels": [{"charges": "0/-1", "above_valence_band_eV": 0.03, "below_conduction_band_eV": 1.28, "kind": "shallow acceptor"}], "formation_energy_with_fermi_level_at_valence_band_top_eV": {"0": 0.94, "-1": 0.96}, "formation_energy_with_fermi_level_in_mid_gap_eV": 0.31, "growth_for_these_energies": {"favours_the_defect": "most", "chemical_potentials_from_elements_at_0_K_eV": {"Li": -1.11, "Zn": -0.72}, "in_equilibrium_with": ["the phases into which the crystal would decompose, in its place", "solid ZnGeAs₂ from the Materials Project", "solid GeAs₂ from the Materials Project", "solid GeAs from the Materials Project", "solid Li₅GeAs₃ from our own calculations"]}}, "structure": {"cell": {"a": 5.53, "c": 11.049}, "sites": [["Be", "2a", 0, 0, 0], ["Zn", "2c", 0, 0.5, 0.25], ["Ge", "2b", 0, 0, 0.5], ["Ge", "2d", 0, 0.5, 0.75], ["As", "8g", 0.2363, 0.2369, 0.12]], "relaxed_in": "r²SCAN", "starting_structure": "a calculated one from the Open Quantum Materials Database"}, "ground_state": {"method": "r²SCAN", "program": "our DFT code", "energy_above_hull_meV_per_atom": 9, "magnetic_order": "none"}, "notes_on_the_results": {"notes": ["Aligned by the mean electrostatic potential, HSE06's valence-band top lies 0.19 eV below r²SCAN's, and its conduction-band bottom 0.20 eV above r²SCAN's, whose gap is 0.91 eV with the supercell's settings. Unless it is said below, a deep level stays put while those edges move, so its depth changes by that edge's shift.", "The level (0/−1) is shallow: no deeper state of its hole was found by a search that began in PBEsol, and a hydrogen-like model with a calculated band mass of 0.35 free-electron masses binds it by roughly 0.026 eV.", "At a charge of −1, it has 4 As at 2.41 Å, where Zn had 4 As at 2.43 Å.", "These energies put the crystal 9 meV per atom above its competing phases of other formulas, which is within the functional's error, so it is taken as level with them, which narrows the chemical potentials' range or fixes them.", "With the Fermi level less than 0.34 eV below the conduction-band bottom its energy is below zero, so it would form until it had pushed the Fermi level back.", "The remaining notes are on the crystal's structure and ground state.", "At its size, the gap in r²SCAN is typically 20 to 40% too narrow, by our tests, and can be under half the real one."]}, "run_times": {"this_property": ["Our DFT code, r²SCAN single point (8 atoms, 4×4×4 k-mesh): 8 s on 4 vCPUs (AMD EPYC).", "Our DFT code, HSE06 single point with band energies (8 atoms, 5×5×5 k-mesh, bands at 3 k-points): 98 s on 16 vCPUs (AMD EPYC).", "Our DFT code, r²SCAN single point with band energies (8 atoms, 128 k-points, bands at 4 k-points): 11 s on 4 vCPUs (AMD EPYC).", "Our DFT code, r²SCAN DFPT Γ-point phonons, permittivity and Born charges with their ground state (8 atoms, 128 k-points, 432-point k-mesh for the density and further k-points of its own for the field's response): 2.1 min on 16 vCPUs (AMD EPYC).", "pydefect, finite-size charge corrections, 7 runs: 2 to 3 s each on 4 vCPUs (AMD EPYC), summing to 19 s.", "Its runs, timed or not, include those on the perfect crystal, and any on an element, but not those behind its hull of competing phases."]}}